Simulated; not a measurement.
{"formula": "Rb4Mn3Cl10", "space_group": "I4/mmm", "property": "magnetic ground state among collinear orders", "method": {"name": "r²SCAN+U+rVV10 (U = 1.7 eV on Mn)", "program": "dft", "known_error": "On oxides and halides with a U in our tests, it told rightly whether a magnet has a net moment or is an antiferromagnet in 158 of 184, missed measured ordered moments by 0.3 μB on average, and gave an order to 10 of 11 that really have none. Its competing phases and elements may have used any of our builds. Put on one zero, their energies agreed within 0.13 meV per atom in nine of ten, but about one magnetic run in fifty ended in another state."}, "notes": ["The moments are spins alone, and a site's is that within a sphere whose radius is about 0.4 of its atom's shortest bond.", "A label such as Mn1 counts that element's sites, in the structure's order.", "In our tests on five chlorides and bromides, the gap in r²SCAN with a U was up to 1.5 eV too narrow."], "caution": "Some of these results are doubtful; see the notes after them.", "structure": {"cell": {"a": 5.033, "c": 36.095}, "sites": [["Rb", "4e", 0, 0, 0.2996], ["Rb", "4e", 0, 0, 0.4318], ["Mn", "2a", 0, 0, 0], ["Mn", "4e", 0, 0, 0.141], ["Cl", "4c", 0, 0.5, 0], ["Cl", "4e", 0, 0, 0.0698], ["Cl", "4e", 0, 0, 0.21], ["Cl", "8g", 0, 0.5, 0.1379]], "relaxed_in": "r²SCAN+U+rVV10 (U = 1.7 eV on Mn)", "starting_structure": "a calculated one from the Alexandria database"}, "values": {"magnetic_order": "antiferromagnetic", "kind_of_order_is_decided_in_this_method": true, "net_moment_μB_per_formula_unit": 0.0, "site_moments_μB": {"Mn1": [4.45, -4.45], "Mn2": [4.44, -4.44]}, "list_of_orders": [{"order": "the ground state's order (spins opposed in all of the Mn1–Mn1 pairs at 5.03 Å, all of the Mn2–Mn2 pairs at 5.03 Å, all of the Mn1–Mn2 pairs at 5.09 Å and half of the Mn2–Mn2 pairs at 8.63 Å)", "energy_meV_per_magnetic_atom": -38}, {"order": "spins opposed in all of the Mn1–Mn1 pairs at 5.03 Å, all of the Mn2–Mn2 pairs at 5.03 Å, none of the Mn1–Mn2 pairs at 5.09 Å and half of the Mn2–Mn2 pairs at 8.63 Å", "energy_meV_per_magnetic_atom": -32}, {"order": "spins opposed in half of the Mn1–Mn1 pairs at 5.03 Å, half of the Mn2–Mn2 pairs at 5.03 Å, all of the Mn1–Mn2 pairs at 5.09 Å and half of the Mn2–Mn2 pairs at 8.63 Å", "energy_meV_per_magnetic_atom": -26}, {"order": "parallel spins", "energy_meV_per_magnetic_atom": 0}]}, "ground_state": {"method": "r²SCAN+U+rVV10", "program": "dft", "energy_above_hull_meV_per_atom": 0}, "notes_on_the_results": {"notes": ["By their coarse meshes of k-points, the list's energies can be several meV off.", "Spins are opposed in all of the Mn1–Mn1 pairs at 5.03 Å and in all of the Mn2–Mn2 pairs at 5.03 Å. The pairs that Cl bridges at over 140° are Mn–Cl–Mn at 5.03 Å (175 to 180°) and 5.09 Å (180°), all opposed.", "This is the lowest state found from nine collinear starts. The list's distances and energies, per Mn, are from rougher runs with fewer k-points, on the structure relaxed from parallel spins. With the full k-points, and relaxed only where that promised a gain, this state lies 38 meV per Mn below parallel spins. Relaxing this order promised next to no gain, so its structure is the one to which the parallel start relaxed. The list leaves out further states, from −17.5 up."]}}